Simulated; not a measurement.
{"formula": "RbNaTl2Cl8", "space_group": "I-4", "property": "effective masses", "method": {"name": "r²SCAN+rVV10 without spin–orbit coupling or phonons, as the bare bands' conductivity masses, averaged over each edge's carriers at 300 K", "program": "The DFT code and BoltzTraP2 26.3.1", "known_error": "We have no test on bands as narrow as its holes', whose masses depend strongly on the functional, and whose real carriers often hop as small polarons, while in our tests the electrons' masses of 12 semiconductors were 8% off HSE06's."}, "notes": ["A carrier's mass is the harmonic mean over directions.", "The distance to the next band is the least at one k-point, among the states within 0.1 eV of the edge.", "Spin–orbit coupling splits a degenerate valence top, and can make the holes' density-of-states mass lighter.", "The remaining notes are on the crystal's structure and ground state.", "The gap of a halide in r²SCAN+rVV10 is typically 25 to 35% too narrow, by our tests."], "structure": {"cell": {"a": 6.801, "c": 14.957}, "sites": [["Rb", "2a", 0, 0, 0], ["Na", "2c", 0, 0.5, 0.25], ["Tl", "2b", 0, 0, 0.5], ["Tl", "2d", 0, 0.5, 0.75], ["Cl", "8g", 0.1655, 0.2473, 0.4065], ["Cl", "8g", 0.1857, 0.7543, 0.8316]], "relaxed_in": "r²SCAN+rVV10", "starting_structure": "a calculated one from the Alexandria database"}, "values": {"electron_mass_mₑ": 0.64, "electron_masses_by_direction_mₑ": {"in the ab plane": 0.59, "along c": 0.79}, "electron_density_of_states_mass_mₑ": 0.62, "effective_density_of_conduction_states_at_300_K_per_cm3": 1.2e+19, "conduction_bottom_at": "Γ", "distance_to_the_next_conduction_band_eV": 0.8, "hole_mass_mₑ": 6.5, "hole_masses_by_direction_mₑ": {"in the ab plane": 4.6, "along c": 50}, "hole_density_of_states_mass_mₑ": 12, "effective_density_of_valence_states_at_300_K_per_cm3": 1.1e+21, "valence_top_at": "Γ", "distance_to_the_next_valence_band_eV": 0.0}, "ground_state": {"method": "r²SCAN+rVV10", "program": "dft", "energy_above_hull_meV_per_atom": 26, "magnetic_order": "none"}, "notes_on_the_results": {"notes": ["Two bands meet at the valence top, to within 5 meV."]}, "run_times": {"this_property": ["r²SCAN+rVV10 single point with band energies, 2 runs (12 atoms, 32 k-points): 13 s (bands at 1 k-point) and 24 s (bands at 26 k-points) on 4 vCPUs (Intel Xeon).", "r²SCAN+rVV10 single point with band energies, 4 runs (12 atoms, 32 k-points): from 6 s (bands at 80 k-points) to 34 s (bands at 320 k-points) on 16 vCPUs, summing to 62 s.", "BoltzTraP2, band interpolation and Boltzmann transport (12 atoms, 8 bands, 246 irreducible k-points): 4 s on 4 vCPUs (AMD EPYC).", "Together these used 19 vCPU-minutes."]}}